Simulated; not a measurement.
{"formula": "CaYSb", "space_group": "I4/mmm", "property": "magnetic ordering temperature, exchange couplings and magnons", "method": {"name": "r²SCAN linear response, with a classical Monte Carlo", "program": "The DFT code and UppASD 6.0.2"}, "notes": ["The spins are turned slightly, with all the electrons free to relax, and the energy is mapped on E = −Σ J e·e over pairs of unit vectors, so a positive J favours parallel spins.", "The Curie–Weiss temperature is much rougher than an ordering temperature, and can have the wrong sign where couplings compete.", "A coupling's neighbours are the number of such pairs that an atom of its first site has, on average.", "The values leave out spin–orbit coupling."], "caution": "Some of these results are doubtful; see the notes after them.", "structure": {"cell": {"a": 4.513, "c": 16.877}, "sites": [["Ca", "4c", 0, 0.5, 0], ["Y", "4e", 0, 0, 0.1804], ["Sb", "4e", 0, 0, 0.3624]], "relaxed_in": "r²SCAN+rVV10", "starting_structure": "a calculated one from the Alexandria database"}, "values": {"curie_temperature_K": 119, "mean_field_temperature_K": 160, "curie_weiss_temperature_K": 160, "model_keeps_the_order": true, "magnon_bandwidth_meV": 216, "mean_spins_with_what_they_induce_μB": {"Y": 0.62}, "chief_couplings": [{"pair": "Y–Y", "distance_Å": 3.96, "neighbours": 4, "J_meV": 6.82}, {"pair": "Y–Y", "distance_Å": 4.51, "neighbours": 4, "J_meV": 0.48}, {"pair": "Y–Y", "distance_Å": 6.09, "neighbours": 1, "J_meV": 3.41}, {"pair": "Y–Y", "distance_Å": 7.51, "neighbours": 8, "J_meV": -0.77}, {"pair": "Y–Y", "distance_Å": 7.58, "neighbours": 4, "J_meV": 1.38}, {"pair": "Y–Y", "distance_Å": 8.82, "neighbours": 4, "J_meV": 0.98}, {"pair": "Y–Y", "distance_Å": 9.02, "neighbours": 8, "J_meV": 1.07}, {"pair": "Y–Y", "distance_Å": 9.02, "neighbours": 4, "J_meV": 0.24}]}, "ground_state": {"method": "r²SCAN+rVV10", "program": "dft", "energy_above_hull_meV_per_atom": 78, "magnetic_order": "ferromagnetic", "kind_of_order_is_decided_in_this_method": false}, "notes_on_the_results": {"notes": ["No d or f shell in it has a moment of over 0.25 μB, so the model takes the atoms with the largest moments for its spins. Such moments needn't act as rigid spins, so its temperatures may be far off.", "In this calculation it is a metal. The moment on Ca (0.17 μB) counts as induced, and not as a spin. Induced moments are by Hirshfeld's partitioning.", "All of one atom's couplings add up to: Y +41.5 meV. The model fades them out between 12 and 24 Å, and each sum is of the faded ones, though the chief couplings are given whole.", "In the model this order is stable against every small turn, so no spiral, canting or other order lies lower.", "Moments this small change their size as they turn, which the model leaves out, so the temperatures may be wrong by a factor of two or more. Couplings that oppose this order cancel 33% of those that favour it. The Monte Carlo's figure is sensitive to errors in that share.", "The magnons are from linear spin-wave theory without anisotropy, and the stiffness D of ħω = Dq² is 500 meV Å², the geometric mean of three principal values that run from 290 to 1400. That is an exchange stiffness A of 1.5 pJ/m. But the long waves depend too much on distant couplings for that to be given as a value. The higher magnons would be broadened by the electrons' spin flips. The model holds these small moments at a fixed size, so its magnons may be far off.", "The response is on a k-mesh of 512 points, with a smearing of 0.1 eV.", "A metal's distant couplings converge slowly. In our test on 142 metals of up to 16 atoms, by the force theorem, a k-mesh 1.5 times as fine, with the couplings faded out by 36 Å, changed the mean-field temperature by a median 1%. It changed those stiffnesses and magnon speeds that we would give as values by a median 3%, and one in ten by over 14%, and it reversed the order's stability against small turns in 9 of the metals.", "The remaining notes are on the crystal's structure and ground state.", "DFT often gives a metal weak moments that the real one lacks, so this one's may not be real."]}, "run_times": {"this_property": ["r²SCAN single point (6 atoms, 100 k-points, spin-polarised, light settings): 11 s on 4 vCPUs (Intel Xeon).", "r²SCAN single point with exchange couplings (6 atoms, 512 k-points, spin-polarised): 10 min on 8 vCPUs (Intel Xeon).", "UppASD, classical Heisenberg Monte Carlo temperature scan with the model's ground state and spin waves (2 spins and 677 couplings per cell, supercells of some thousands of spins): 5.2 min on 2 vCPUs (Intel Xeon).", "Together these used 95 vCPU-minutes."]}}